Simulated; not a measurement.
{"formula": "La2RhIr3", "space_group": "R-3m", "property": "plasma frequency and Fermi velocity", "method": {"name": "r²SCAN", "program": "The DFT code and BoltzTraP2 26.3.1", "known_error": "In our tests on 28 metals, its plasma frequencies missed the measured ones by 13% in the median and were mostly too high, most of all in the magnets Fe and FeSn, at 1.7 and 2.6 times the measured."}, "notes": ["BoltzTraP2 interpolated the bands from 1313 irreducible k-points. The sums over the Fermi surface are at 300 K, without spin–orbit coupling. The plasma frequency is Drude's, unscreened. All electrons are taken to have one mean free path λ, which isn't calculated. Correlations that make electrons heavier are left out."], "structure": {"cell": {"a": 5.429, "c": 13.36}, "sites": [["La", "6c", 0, 0, 0.3755], ["Rh", "3a", 0, 0, 0], ["Ir", "9d", 0.5, 0, 0.5]], "relaxed_in": "r²SCAN", "starting_structure": "a calculated one from the Alexandria database"}, "values": {"plasma_frequency_eV": 2.76, "rms_fermi_velocity_1e5_m_per_s": 4.01, "resistivity_times_mean_free_path_1e-16_ohm_m2": 26.7, "lowest_plasma_frequency_eV": 2.71, "highest_plasma_frequency_eV": 2.78, "resistivity_times_mean_free_path_along_best_axis_1e-16_ohm_m2": 26.5, "resistivity_times_mean_free_path_along_worst_axis_1e-16_ohm_m2": 27.1}, "ground_state": {"method": "r²SCAN", "program": "dft", "energy_above_hull_meV_per_atom": 0, "magnetic_order": "none"}, "notes_on_the_results": {"notes": ["The plasma frequency is 2.78 eV in the ab plane and 2.71 along c, with a root mean square of 2.76. On their own k-mesh, these sums have 0.34 states per eV and atom at the Fermi level.", "The resistivity times λ is 26.5 × 10⁻¹⁶ Ω m² in the ab plane and 27.1 along c, with a harmonic mean of 26.7.", "The remaining notes are on the crystal's structure and ground state.", "Spin–orbit coupling takes the ground state's density of states at the Fermi level from 0.36 to 0.49 per eV per atom."]}, "run_times": {"this_property": ["r²SCAN single point with band energies, 2 runs (6 atoms, 7×7×7 k-mesh): 12 s (bands at 189 k-points) and 14 s (bands at 85 k-points) on 4 vCPUs (AMD EPYC).", "r²SCAN single point with band energies, 5 runs (6 atoms, 7×7×7 k-mesh): from 10 s (bands at 320 k-points) to 20 s (bands at 1,313 k-points) on 16 vCPUs (AMD EPYC), summing to 62 s.", "BoltzTraP2, band interpolation and Boltzmann transport, 4 runs (6 atoms): from 4 s (5 bands, 85 irreducible k-points) to 18 s (6 bands, 1,313 irreducible k-points) on 4 vCPUs (AMD EPYC), summing to 31 s.", "Together these used 20 vCPU-minutes."]}}